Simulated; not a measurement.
{"formula": "Rb4MnBr6", "space_group": "R-3c", "property": "refractive index and optical absorption", "method": {"name": "r²SCAN+U+rVV10 by independent particles, moved to HSE06's gap, without excitons, local fields, phonons or spin–orbit coupling", "program": "dft", "known_error": "We have no test on magnets, and in our tests on 54 other crystals with direct gaps over 1.2 eV, it missed the refractive index measured below the gap by 3% on average."}, "notes": ["In a magnet one shift for all transitions is crude, and those within an ion's own shell, which colour many such crystals, are missing.", "The onsets share the error of HSE06's gap. We have no test on such salts of divalent manganese, and in our tests on ten ionic halides without moments, to which it gave 4 to 6 eV, HSE06 was 1.1 to 2.6 eV narrower than the measured band gap.", "The remaining notes are on the crystal's structure and ground state.", "In our tests on five chlorides and bromides, the gap in r²SCAN with a U was up to 1.5 eV too narrow.", "r²SCAN+U+rVV10 can choose the wrong magnetic order, or give one to a crystal that really has none."], "caution": "The crystal's structure or ground state is in some doubt; see the notes after the results.", "structure": {"cell": {"a": 12.842, "c": 16.158}, "sites": [["Rb", "6a", 0, 0, 0.25], ["Rb", "18e", 0.3738, 0, 0.25], ["Mn", "6b", 0, 0, 0], ["Br", "36f", 0.028, 0.1865, 0.4024]], "relaxed_in": "r²SCAN+U+rVV10 (U = 1.7 eV on Mn)", "starting_structure": "a calculated one from the Materials Cloud three-dimensional crystals database, as copied in the data set Massive Atomic Diversity"}, "values": {"refractive_index_at_long_wavelengths": 1.7, "electronic_permittivity": 2.91, "refractive_index_at_589_nm": 1.73, "refractive_index_at_589_nm_by_polarisation": {"across c": 1.73, "along c": 1.74}, "birefringence_at_long_wavelengths": 0.007, "birefringence_at_589_nm": 0.007, "abbe_number": 34, "onset_of_direct_absorption_at_1_per_μm_eV": 5.16, "onset_above_band_gap_eV": 0.45, "onset_of_direct_absorption_at_10_per_μm_eV": 5.69, "direct_absorption_at_589_nm_per_μm": 0, "efficiency_of_an_ideal_solar_cell_0.5_μm_thick_by_direct_absorption_percent": 0.0}, "ground_state": {"method": "r²SCAN+U+rVV10", "program": "dft", "energy_above_hull_meV_per_atom": 0, "magnetic_order": "antiferromagnetic", "kind_of_order_is_decided_in_this_method": false}, "notes_on_the_results": {"notes": ["Every transition is moved up by 0.66 eV, which makes the least direct gap 4.93 eV, as in HSE06. The band gap in HSE06 is 4.71 eV, and without phonons nothing is absorbed between the two.", "The transition across r²SCAN+U+rVV10's least direct gap, at Γ, is forbidden or nearly so: its Kane energy 2|p|²/m is under 0.01 eV. The first transition at that point whose mean Kane energy is 1 eV or more lies 0.37 eV higher.", "Some polarisation reaches 1 per μm at 5.14 eV, and at 5.40 eV all of them do, a spread of 0.26 eV. By axis, it is first reached at 5.14 eV across c and 5.40 eV along c.", "Up to 12 eV, the mean ε₂, smoothed, has peaks of 2.0 at 6.4 eV, 3.7 at 7.8 eV and 3.6 at 8.7 eV.", "The remaining notes are on the crystal's structure and ground state.", "The magnetic order is undecided, since the lowest states are too close to rank with confidence. The spins lie 7.9 Å or more apart and hardly couple, so they would be paramagnetic at all but the lowest temperatures.", "The gap depends on the order: in r²SCAN+U+rVV10 and on the same k-points, another state, with a net moment of 5.0 μB per formula unit, has a gap that is 0.18 eV narrower."]}, "run_times": {"this_property": ["HSE06 single point with band energies (22 atoms, 2×2×2 k-mesh, bands at 2 k-points, spin-polarised): 56 s on 16 vCPUs (AMD EPYC).", "r²SCAN+U+rVV10 single point with independent-particle optics, 2 runs (22 atoms, 54 k-points, spin-polarised): 51 s (1 k-point for the optics, 71 empty bands) and 47 min (141 empty bands) on 16 vCPUs (AMD EPYC).", "Together these used 13 vCPU-hours."]}}